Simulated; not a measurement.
{"formula": "Lu2MoO6", "space_group": "C2/c", "property": "infrared spectrum", "method": {"name": "r²SCAN, from the harmonic vibrations at Γ and the Born charges", "program": "dft", "known_error": "In our tests of r²SCAN on 200 measured infrared and Raman lines of 41 crystals, half of the frequencies were within 1.6% and nine in ten within 7%, soft ones worst, but no intensity was compared with a measurement."}, "notes": ["By symmetry, the optical modes are 26Ag + 28Bg, seen in Raman spectra alone; and 25Au + 26Bu, seen in infrared spectra alone.", "Only a few kinds of bond are examined in naming a mode's motion, so it may also stretch others.", "The lines are at their harmonic, transverse frequencies. Stability away from Γ wasn't calculated. Intensities are areas, averaged over directions and for a mole of the formula as it's written. A relative one has the largest as 100, and is null where symmetry forbids the line. Brackets give the direction of the field that is absorbed. Only the main shares of the kinetic energy are given.", "The remaining notes are on the crystal's structure and ground state.", "The gap in r²SCAN is typically 20 to 30% too narrow, by our tests."], "caution": "The crystal's structure or ground state is in some doubt; see the notes after the results.", "structure": {"cell": {"a": 16.21, "b": 10.865, "c": 5.258, "beta": 108.73}, "sites": [["Lu", "4e", 0, 0.1055, 0.25], ["Lu", "4e", 0, 0.638, 0.25], ["Lu", "8f", 0.1663, 0.1164, 0.8761], ["Mo", "8f", 0.1553, 0.3616, 0.4375], ["O", "8f", 0.0706, 0.2338, 0.58], ["O", "8f", 0.0795, 0.4705, 0.487], ["O", "8f", 0.0913, 0.0207, 0.0793], ["O", "8f", 0.1065, 0.2809, 0.1261], ["O", "8f", 0.2281, 0.2961, 0.7456], ["O", "8f", 0.2384, 0.4493, 0.3623]], "relaxed_in": "r²SCAN", "starting_structure": "a calculated one from the Materials Project"}, "values": {"infrared_active_lines": 51, "strongest_line_cm-1": 718, "its_intensity_km_per_mol": 1138, "total_intensity_km_per_mol": 8084, "highest_polar_longitudinal_frequency_cm-1": 880, "lines": [{"frequency_cm-1": 72, "symmetry": "Ag", "relative_intensity": null, "raman_active": true, "kinetic_energy": "Lu 86%"}, {"frequency_cm-1": 74, "symmetry": "Bu (⊥ b)", "relative_intensity": 3, "raman_active": false, "kinetic_energy": "Lu 65%, Mo 18%, O 17%"}, {"frequency_cm-1": 76, "symmetry": "Bg", "relative_intensity": null, "raman_active": true, "kinetic_energy": "Lu 85%"}, {"frequency_cm-1": 83, "symmetry": "Au (∥ b)", "relative_intensity": 0, "raman_active": false, "kinetic_energy": "Lu 81%"}, {"frequency_cm-1": 87, "symmetry": "Bg", "relative_intensity": null, "raman_active": true, "kinetic_energy": "Lu 76%"}, {"frequency_cm-1": 89, "symmetry": "Bu (⊥ b)", "relative_intensity": 2, "raman_active": false, "kinetic_energy": "Lu 91%"}, {"frequency_cm-1": 97, "symmetry": "Bu (⊥ b)", "relative_intensity": 0, "raman_active": false, "kinetic_energy": "Lu 61%, O 20%, Mo 19%"}, {"frequency_cm-1": 98, "symmetry": "Ag", "relative_intensity": null, "raman_active": true, "kinetic_energy": "Lu 79%"}, {"frequency_cm-1": 100, "symmetry": "Ag", "relative_intensity": null, "raman_active": true, "kinetic_energy": "Lu 77%"}, {"frequency_cm-1": 100, "symmetry": "Au (∥ b)", "relative_intensity": 0, "raman_active": false, "kinetic_energy": "Lu 82%"}, {"frequency_cm-1": 102, "symmetry": "Bg", "relative_intensity": null, "raman_active": true, "kinetic_energy": "Lu 65%, O 18%, Mo 17%"}, {"frequency_cm-1": 111, "symmetry": "Bg", "relative_intensity": null, "raman_active": true, "kinetic_energy": "Lu 95%"}, {"frequency_cm-1": 114, "symmetry": "Bg", "relative_intensity": null, "raman_active": true, "kinetic_energy": "Lu 91%"}, {"frequency_cm-1": 117, "symmetry": "Au (∥ b)", "relative_intensity": 0, "raman_active": false, "kinetic_energy": "Lu 72%, Mo 16%"}, {"frequency_cm-1": 121, "symmetry": "Ag", "relative_intensity": null, "raman_active": true, "kinetic_energy": "Lu 77%, Mo 16%"}, {"frequency_cm-1": 124, "symmetry": "Bg", "relative_intensity": null, "raman_active": true, "kinetic_energy": "Lu 56%, Mo 32%"}, {"frequency_cm-1": 128, "symmetry": "Bu (⊥ b)", "relative_intensity": 11, "raman_active": false, "kinetic_energy": "Lu 78%"}, {"frequency_cm-1": 130, "symmetry": "Ag", "relative_intensity": null, "raman_active": true, "kinetic_energy": "Mo 46%, O 38%, Lu 17%", "motion": "shifts MoO₄ groups"}, {"frequency_cm-1": 131, "symmetry": "Au (∥ b)", "relative_intensity": 0, "raman_active": false, "kinetic_energy": "Lu 80%"}, {"frequency_cm-1": 139, "symmetry": "Bg", "relative_intensity": null, "raman_active": true, "kinetic_energy": "Lu 77%"}, {"frequency_cm-1": 139, "symmetry": "Au (∥ b)", "relative_intensity": 8, "raman_active": false, "kinetic_energy": "Mo 42%, O 33%, Lu 25%", "motion": "shifts MoO₄ groups"}, {"frequency_cm-1": 141, "symmetry": "Bu (⊥ b)", "relative_intensity": 4, "raman_active": false, "kinetic_energy": "Mo 36%, O 34%, Lu 30%"}, {"frequency_cm-1": 150, "symmetry": "Bu (⊥ b)", "relative_intensity": 22, "raman_active": false, "kinetic_energy": "Lu 45%, O 38%, Mo 18%"}, {"frequency_cm-1": 155, "symmetry": "Ag", "relative_intensity": null, "raman_active": true, "kinetic_energy": "O 56%, Mo 30%"}, {"frequency_cm-1": 157, "symmetry": "Au (∥ b)", "relative_intensity": 2, "raman_active": false, "kinetic_energy": "O 43%, Mo 39%, Lu 18%", "motion": "shifts MoO₄ groups"}, {"frequency_cm-1": 165, "symmetry": "Ag", "relative_intensity": null, "raman_active": true, "kinetic_energy": "Lu 54%, O 26%, Mo 20%"}, {"frequency_cm-1": 166, "symmetry": "Bg", "relative_intensity": null, "raman_active": true, "kinetic_energy": "Lu 39%, Mo 35%, O 27%"}, {"frequency_cm-1": 166, "symmetry": "Au (∥ b)", "relative_intensity": 2, "raman_active": false, "kinetic_energy": "Lu 41%, Mo 33%, O 26%"}, {"frequency_cm-1": 168, "symmetry": "Bu (⊥ b)", "relative_intensity": 3, "raman_active": false, "kinetic_energy": "O 36%, Lu 32%, Mo 32%"}, {"frequency_cm-1": 174, "symmetry": "Bu (⊥ b)", "relative_intensity": 25, "raman_active": false, "kinetic_energy": "Lu 50%, O 47%"}, {"frequency_cm-1": 185, "symmetry": "Ag", "relative_intensity": null, "raman_active": true, "kinetic_energy": "O 46%, Lu 40%"}, {"frequency_cm-1": 188, "symmetry": "Bg", "relative_intensity": null, "raman_active": true, "kinetic_energy": "Mo 58%, O 32%", "motion": "shifts MoO₄ groups"}, {"frequency_cm-1": 189, "symmetry": "Bg", "relative_intensity": null, "raman_active": true, "kinetic_energy": "Lu 58%, O 38%"}, {"frequency_cm-1": 190, "symmetry": "Bu (⊥ b)", "relative_intensity": 1, "raman_active": false, "kinetic_energy": "Lu 68%, O 26%"}, {"frequency_cm-1": 195, "symmetry": "Ag", "relative_intensity": null, "raman_active": true, "kinetic_energy": "O 74%, Lu 20%", "motion": "turns MoO₄ groups"}, {"frequency_cm-1": 206, "symmetry": "Ag", "relative_intensity": null, "raman_active": true, "kinetic_energy": "O 45%, Mo 35%, Lu 20%"}, {"frequency_cm-1": 208, "symmetry": "Bg", "relative_intensity": null, "raman_active": true, "kinetic_energy": "O 40%, Mo 36%, Lu 24%"}, {"frequency_cm-1": 209, "symmetry": "Bu (⊥ b)", "relative_intensity": 0, "raman_active": false, "kinetic_energy": "O 86%", "motion": "turns MoO₄ groups"}, {"frequency_cm-1": 210, "symmetry": "Au (∥ b)", "relative_intensity": 4, "raman_active": false, "kinetic_energy": "O 63%, Mo 19%, Lu 18%"}, {"frequency_cm-1": 229, "symmetry": "Bu (⊥ b)", "relative_intensity": 4, "raman_active": false, "kinetic_energy": "O 66%, Lu 20%"}, {"frequency_cm-1": 234, "symmetry": "Au (∥ b)", "relative_intensity": 20, "raman_active": false, "kinetic_energy": "O 87%", "motion": "bends MoO₄ groups"}, {"frequency_cm-1": 234, "symmetry": "Bg", "relative_intensity": null, "raman_active": true, "kinetic_energy": "O 86%"}, {"frequency_cm-1": 249, "symmetry": "Au (∥ b)", "relative_intensity": 9, "raman_active": false, "kinetic_energy": "O 96%", "motion": "turns MoO₄ groups"}, {"frequency_cm-1": 254, "symmetry": "Ag", "relative_intensity": null, "raman_active": true, "kinetic_energy": "O 91%"}, {"frequency_cm-1": 264, "symmetry": "Bu (⊥ b)", "relative_intensity": 27, "raman_active": false, "kinetic_energy": "O 84%", "motion": "stretches Lu–O"}, {"frequency_cm-1": 270, "symmetry": "Au (∥ b)", "relative_intensity": 4, "raman_active": false, "kinetic_energy": "O 84%", "motion": "turns MoO₄ groups"}, {"frequency_cm-1": 277, "symmetry": "Ag", "relative_intensity": null, "raman_active": true, "kinetic_energy": "O 88%", "motion": "bends MoO₄ groups"}, {"frequency_cm-1": 278, "symmetry": "Bg", "relative_intensity": null, "raman_active": true, "kinetic_energy": "O 95%", "motion": "turns MoO₄ groups"}, {"frequency_cm-1": 279, "symmetry": "Bu (⊥ b)", "relative_intensity": 16, "raman_active": false, "kinetic_energy": "O 94%", "motion": "stretches Lu–O"}, {"frequency_cm-1": 287, "symmetry": "Ag", "relative_intensity": null, "raman_active": true, "kinetic_energy": "O 91%"}, {"frequency_cm-1": 294, "symmetry": "Bg", "relative_intensity": null, "raman_active": true, "kinetic_energy": "O 95%", "motion": "turns MoO₄ groups"}, {"frequency_cm-1": 298, "symmetry": "Bu (⊥ b)", "relative_intensity": 30, "raman_active": false, "kinetic_energy": "O 93%", "motion": "bends MoO₄ groups"}, {"frequency_cm-1": 319, "symmetry": "Ag", "relative_intensity": null, "raman_active": true, "kinetic_energy": "O 95%", "motion": "stretches Lu–O"}, {"frequency_cm-1": 332, "symmetry": "Au (∥ b)", "relative_intensity": 12, "raman_active": false, "kinetic_energy": "O 97%", "motion": "stretches Lu–O"}, {"frequency_cm-1": 333, "symmetry": "Bu (⊥ b)", "relative_intensity": 23, "raman_active": false, "kinetic_energy": "O 90%", "motion": "bends MoO₄ groups"}, {"frequency_cm-1": 339, "symmetry": "Bg", "relative_intensity": null, "raman_active": true, "kinetic_energy": "O 98%", "motion": "bends MoO₄ groups"}, {"frequency_cm-1": 343, "symmetry": "Au (∥ b)", "relative_intensity": 2, "raman_active": false, "kinetic_energy": "O 98%", "motion": "stretches Lu–O"}, {"frequency_cm-1": 349, "symmetry": "Ag", "relative_intensity": null, "raman_active": true, "kinetic_energy": "O 84%"}, {"frequency_cm-1": 361, "symmetry": "Au (∥ b)", "relative_intensity": 4, "raman_active": false, "kinetic_energy": "O 95%", "motion": "stretches Lu–O"}, {"frequency_cm-1": 376, "symmetry": "Bu (⊥ b)", "relative_intensity": 4, "raman_active": false, "kinetic_energy": "O 94%", "motion": "bends MoO₄ groups"}, {"frequency_cm-1": 379, "symmetry": "Ag", "relative_intensity": null, "raman_active": true, "kinetic_energy": "O 98%", "motion": "stretches Lu–O"}, {"frequency_cm-1": 384, "symmetry": "Au (∥ b)", "relative_intensity": 9, "raman_active": false, "kinetic_energy": "O 97%", "motion": "bends MoO₄ groups"}, {"frequency_cm-1": 384, "symmetry": "Bg", "relative_intensity": null, "raman_active": true, "kinetic_energy": "O 97%", "motion": "bends MoO₄ groups"}, {"frequency_cm-1": 388, "symmetry": "Bg", "relative_intensity": null, "raman_active": true, "kinetic_energy": "O 93%", "motion": "bends MoO₄ groups"}, {"frequency_cm-1": 388, "symmetry": "Bu (⊥ b)", "relative_intensity": 4, "raman_active": false, "kinetic_energy": "O 96%", "motion": "stretches Lu–O"}, {"frequency_cm-1": 401, "symmetry": "Bg", "relative_intensity": null, "raman_active": true, "kinetic_energy": "O 93%", "motion": "stretches Lu–O"}, {"frequency_cm-1": 406, "symmetry": "Bu (⊥ b)", "relative_intensity": 3, "raman_active": false, "kinetic_energy": "O 97%", "motion": "stretches Lu–O"}, {"frequency_cm-1": 408, "symmetry": "Ag", "relative_intensity": null, "raman_active": true, "kinetic_energy": "O 96%", "motion": "bends MoO₄ groups"}, {"frequency_cm-1": 418, "symmetry": "Bg", "relative_intensity": null, "raman_active": true, "kinetic_energy": "O 97%", "motion": "stretches Lu–O"}, {"frequency_cm-1": 420, "symmetry": "Ag", "relative_intensity": null, "raman_active": true, "kinetic_energy": "O 97%", "motion": "stretches Lu–O"}, {"frequency_cm-1": 429, "symmetry": "Au (∥ b)", "relative_intensity": 21, "raman_active": false, "kinetic_energy": "O 95%", "motion": "bends MoO₄ groups"}, {"frequency_cm-1": 445, "symmetry": "Bg", "relative_intensity": null, "raman_active": true, "kinetic_energy": "O 95%", "motion": "stretches Lu–O"}, {"frequency_cm-1": 446, "symmetry": "Bu (⊥ b)", "relative_intensity": 4, "raman_active": false, "kinetic_energy": "O 96%"}, {"frequency_cm-1": 452, "symmetry": "Bg", "relative_intensity": null, "raman_active": true, "kinetic_energy": "O 98%", "motion": "stretches Lu–O"}, {"frequency_cm-1": 455, "symmetry": "Ag", "relative_intensity": null, "raman_active": true, "kinetic_energy": "O 98%"}, {"frequency_cm-1": 460, "symmetry": "Au (∥ b)", "relative_intensity": 1, "raman_active": false, "kinetic_energy": "O 95%"}, {"frequency_cm-1": 473, "symmetry": "Bu (⊥ b)", "relative_intensity": 51, "raman_active": false, "kinetic_energy": "O 95%", "motion": "stretches Lu–O"}, {"frequency_cm-1": 480, "symmetry": "Au (∥ b)", "relative_intensity": 26, "raman_active": false, "kinetic_energy": "O 95%", "motion": "stretches Lu–O"}, {"frequency_cm-1": 509, "symmetry": "Ag", "relative_intensity": null, "raman_active": true, "kinetic_energy": "O 98%", "motion": "stretches Lu–O"}, {"frequency_cm-1": 509, "symmetry": "Bu (⊥ b)", "relative_intensity": 12, "raman_active": false, "kinetic_energy": "O 96%", "motion": "stretches Lu–O"}, {"frequency_cm-1": 516, "symmetry": "Bg", "relative_intensity": null, "raman_active": true, "kinetic_energy": "O 98%", "motion": "stretches Lu–O"}, {"frequency_cm-1": 524, "symmetry": "Bg", "relative_intensity": null, "raman_active": true, "kinetic_energy": "O 98%", "motion": "stretches Lu–O"}, {"frequency_cm-1": 524, "symmetry": "Bu (⊥ b)", "relative_intensity": 44, "raman_active": false, "kinetic_energy": "O 97%", "motion": "stretches Lu–O"}, {"frequency_cm-1": 535, "symmetry": "Au (∥ b)", "relative_intensity": 3, "raman_active": false, "kinetic_energy": "O 98%", "motion": "stretches Lu–O"}, {"frequency_cm-1": 540, "symmetry": "Ag", "relative_intensity": null, "raman_active": true, "kinetic_energy": "O 98%", "motion": "stretches Lu–O"}, {"frequency_cm-1": 585, "symmetry": "Au (∥ b)", "relative_intensity": 4, "raman_active": false, "kinetic_energy": "O 98%", "motion": "stretches Lu–O"}, {"frequency_cm-1": 606, "symmetry": "Ag", "relative_intensity": null, "raman_active": true, "kinetic_energy": "O 98%", "motion": "stretches Lu–O"}, {"frequency_cm-1": 624, "symmetry": "Bg", "relative_intensity": null, "raman_active": true, "kinetic_energy": "O 98%", "motion": "stretches Lu–O"}, {"frequency_cm-1": 647, "symmetry": "Au (∥ b)", "relative_intensity": 0, "raman_active": false, "kinetic_energy": "O 99%", "motion": "stretches Lu–O"}, {"frequency_cm-1": 708, "symmetry": "Au (∥ b)", "relative_intensity": 43, "raman_active": false, "kinetic_energy": "O 83%, Mo 17%", "motion": "stretches Mo–O antisymmetrically"}, {"frequency_cm-1": 718, "symmetry": "Bu (⊥ b)", "relative_intensity": 100, "raman_active": false, "kinetic_energy": "O 80%, Mo 20%", "motion": "stretches Mo–O antisymmetrically"}, {"frequency_cm-1": 731, "symmetry": "Ag", "relative_intensity": null, "raman_active": true, "kinetic_energy": "O 86%", "motion": "stretches Mo–O antisymmetrically"}, {"frequency_cm-1": 734, "symmetry": "Bg", "relative_intensity": null, "raman_active": true, "kinetic_energy": "O 84%, Mo 15%", "motion": "stretches Mo–O antisymmetrically"}, {"frequency_cm-1": 742, "symmetry": "Au (∥ b)", "relative_intensity": 0, "raman_active": false, "kinetic_energy": "O 83%, Mo 17%", "motion": "stretches Mo–O antisymmetrically"}, {"frequency_cm-1": 750, "symmetry": "Bg", "relative_intensity": null, "raman_active": true, "kinetic_energy": "O 84%, Mo 16%", "motion": "stretches Mo–O antisymmetrically"}, {"frequency_cm-1": 759, "symmetry": "Bu (⊥ b)", "relative_intensity": 59, "raman_active": false, "kinetic_energy": "O 80%, Mo 20%", "motion": "stretches Mo–O antisymmetrically"}, {"frequency_cm-1": 773, "symmetry": "Ag", "relative_intensity": null, "raman_active": true, "kinetic_energy": "O 81%, Mo 18%", "motion": "stretches Mo–O antisymmetrically"}, {"frequency_cm-1": 787, "symmetry": "Au (∥ b)", "relative_intensity": 20, "raman_active": false, "kinetic_energy": "O 83%, Mo 17%", "motion": "stretches Mo–O antisymmetrically"}, {"frequency_cm-1": 799, "symmetry": "Bg", "relative_intensity": null, "raman_active": true, "kinetic_energy": "O 85%", "motion": "stretches Mo–O antisymmetrically"}, {"frequency_cm-1": 803, "symmetry": "Bu (⊥ b)", "relative_intensity": 48, "raman_active": false, "kinetic_energy": "O 84%, Mo 15%", "motion": "stretches Mo–O antisymmetrically"}, {"frequency_cm-1": 845, "symmetry": "Ag", "relative_intensity": null, "raman_active": true, "kinetic_energy": "O 94%", "motion": "stretches Mo–O"}, {"frequency_cm-1": 847, "symmetry": "Bu (⊥ b)", "relative_intensity": 4, "raman_active": false, "kinetic_energy": "O 98%", "motion": "stretches Mo–O symmetrically"}, {"frequency_cm-1": 859, "symmetry": "Au (∥ b)", "relative_intensity": 11, "raman_active": false, "kinetic_energy": "O 98%", "motion": "stretches Mo–O symmetrically"}, {"frequency_cm-1": 870, "symmetry": "Bg", "relative_intensity": null, "raman_active": true, "kinetic_energy": "O 97%", "motion": "stretches Mo–O"}, {"frequency_cm-1": 879, "symmetry": "Ag", "relative_intensity": null, "raman_active": true, "kinetic_energy": "O 87%", "motion": "stretches Mo–O"}]}, "ground_state": {"method": "r²SCAN", "program": "dft", "energy_above_hull_meV_per_atom": 0, "magnetic_order": "none"}, "notes_on_the_results": {"notes": ["The Born charges, as means over directions and each element's atoms, are 4.12 for Lu, 5.30 for Mo and −2.26 for O. A line's dipole needn't follow from the mean Born charges, since their principal values run from −3.86 to −1.01 for O.", "The remaining notes are on the crystal's structure and ground state.", "Learned potentials relaxed some other structures of this formula and put them higher, and DFT didn't calculate them, so one may still be lower."]}, "run_times": {"this_property": ["r²SCAN DFPT Γ-point phonons, permittivity and Born charges with their ground state (36 atoms, 40 k-points, further k-points of its own for the field's response): 2.2 min on 16 vCPUs (AMD EPYC)."]}}